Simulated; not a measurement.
{"formula": "YSc2Te", "space_group": "Cmcm", "property": "Bader charges", "method": {"name": "r²SCAN+rVV10, with Bader's analysis of the density", "program": "our DFT code", "known_error": "In our tests on over 100 crystals, our DFT code's and VASP's mean charges of an element differed by 0.01 e in the median, and by about 0.3 e at most, in perchlorates, where our DFT code's match a calculation with all the electrons."}, "notes": ["A Bader charge is not an oxidation state: in a salt it's usually smaller, and in an alloy it also counts how the atoms share the space.", "Our own script averages the atoms' charges, and gives any maximum of the density on a bond between two like atoms of a non-metal or metalloid to those atoms.", "Electrons between the atoms, as in an electride, count as an atom's unless the density has a maximum there.", "The values leave out spin–orbit coupling."], "caution": "The crystal's structure or ground state is in some doubt; see the notes after the results.", "structure": {"cell": {"a": 3.897, "b": 11.48, "c": 9.067}, "sites": [["Y", "4c", 0, 0.0524, 0.25], ["Sc", "8f", 0, 0.3621, 0.0386], ["Te", "4c", 0, 0.7668, 0.25]], "relaxed_in": "r²SCAN+rVV10", "starting_structure": "a calculated one from the Alexandria database"}, "values": {"mean_charges_e": {"Y": 1.06, "Sc": 0.5, "Te": -2.05}, "mean_basin_volumes_Å3": {"Y": 21.6, "Sc": 21.3, "Te": 37.2}}, "ground_state": {"method": "r²SCAN+rVV10", "program": "our DFT code", "energy_above_hull_meV_per_atom": 39, "magnetic_order": "ferromagnetic", "kind_of_order_is_decided_in_this_method": false}, "notes_on_the_results": {"notes": ["The remaining notes are on the crystal's structure and ground state.", "The magnetic order is undecided, since the lowest states are too close to rank with confidence. DFT often gives a metal weak moments that the real one lacks, so this one's may not be real."]}, "run_times": {"this_property": ["Our DFT code, r²SCAN+rVV10 single point with Bader charges (8 atoms, 432 k-points, spin-polarised): 38 s on 16 vCPUs (AMD EPYC)."]}}